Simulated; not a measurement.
{"material": "amorphous Ge₂₅Se₃₈Te₃₇", "family": "infrared chalcogenide glasses", "design": {"base": "Se", "second": "Ge", "second_percent": 25, "third": "Te", "third_percent": 37, "fourth": null, "fourth_percent": 0}, "nominal_atomic_percent": {"Ge": 25.0, "Se": 38.0, "Te": 37.0}, "method": "One cell of this glass, which learned potentials quenched from the melt and DFT then relaxed. One cell's values scatter about the glass's. The melts were cooled under a load, which was chosen to bring six trial glasses near their measured densities. So fast a quench leaves more disorder than a real glass has, and the composition may really crystallise or unmix. VASP then calculated the cells in r²SCAN+rVV10 at one k-point, without spin. A cell counts as relaxed if no force is over 0.15 eV/Å. A learned potential proposes how the ions follow a strain or a field, and directions in which it slides are pinned. That can leave one cell's modulus a fifth too high. The moduli are Voigt's averages, an upper bound. Neighbours are counted within 0.4 Å of the sum of their covalent radii but not across four-membered rings, and their means are over the atoms. The mean bond length averages each kind of bond's median. The formation energy is from the elements' crystals and molecules, whose runs had their own cutoff and k-meshes, with no correction. The electrons' responses are plain r²SCAN's. The spectrum is of independent electrons on a finer mesh, with the empty bands raised by HSE06's shift. Tauc's line is fitted where α is 100,000 to 400,000 per cm. The index is at 1550 nm, from that spectrum alone. The index leaves out the defects' absorption, below the Tauc gap or under 0.25 eV in r²SCAN. A nearly gapless cell's index can be a fifth from the others'.", "check_against_measurements": {"summary": "Against measurements on chalcogenide films and glasses, this method's mean error, and its root-mean-square error in a change, were: density 3% low and 4% (32 cases, and 1 with no value); Young's modulus 14% low and 20% (32 cases); index 7% high and 11% (18 cases); dielectric constant κ 4% high and 24% (8 cases, and 2 with no value); Tauc gap 22% low and 29% (27 cases). Over amorphous materials of all sorts, they were 1% high and 2% for 50 bond lengths, and 1% high and 13% for 53 coordination numbers. Between like materials the Tauc gap did no better than predicting no change. There were too few cases to judge dielectric constant κ. No formation energy or thermal conductivity was compared.", "properties": {"density": {"bar": "met", "least_change_taken_as_resolved": "10%"}, "Young's modulus": {"bar": "missed, with an error in a change of 20%, against a bar of 13% and 44% for predicting no change", "least_change_taken_as_resolved": "22%"}, "refractive index": {"bar": "missed, with an error in a change of 11%, against a bar of 3.5% and 22% for predicting no change", "least_change_taken_as_resolved": "13%"}, "mean bond length": {"bar": "missed, with an error in a change of 2.7% among films, against a bar of 2% and 22% for predicting no change", "least_change_taken_as_resolved": "4%"}, "mean coordination number": {"bar": "missed, with an error in a change of 13% (15% among films), against a bar of 10% and 69% for predicting no change", "least_change_taken_as_resolved": "17%"}}, "failed": {"Tauc gap, between like materials": "an error in a change of 29%, against a bar of 9% and 24% for predicting no change"}}, "atoms_in_the_cell": {"Ge": 25, "Se": 38, "Te": 37}, "density_g_per_cm3": 4.831, "youngs_modulus_gpa": 16.517, "mean_coordination": 2.54, "mean_bond_length_angstrom": 2.515, "formation_energy_ev_per_atom": -0.088, "static_dielectric_constant": 13.109, "refractive_index": 3.078, "tauc_gap_ev": 1.028, "bulk_modulus_gpa": 12.916, "shear_modulus_gpa": 6.418, "electronic_dielectric_constant": 8.856, "hse06_gap_between_levels_at_gamma_ev": 1.216, "failures": [], "structure_from_the_learned_potential": {"cubic_cell_side_angstrom": 14.81, "positions_angstrom": {"Ge": [[13.047, 0.767, 1.808], [5.056, 13.752, 6.288], [8.676, 9.983, 0.744], [7.091, 0.711, 3.695], [13.65, 14.506, 8.205], [9.926, 10.2, 12.236], [11.878, 12.608, 10.709], [3.26, 5.026, 3.883], [4.092, 7.901, 4.784], [13.079, 4.205, 3.209], [0.509, 6.617, 10.8], [8.781, 3.455, 8.67], [13.417, 9.424, 11.8], [5.963, 8.903, 7.911], [10.881, 12.652, 7.292], [3.597, 4.471, 11.176], [5.225, 2.73, 13.725], [3.034, 0.842, 11.536], [1.822, 0.038, 7.519], [8.622, 13.347, 2.224], [6.175, 9.469, 12.951], [7.923, 11.912, 7.011], [7.215, 6.122, 8.293], [11.546, 4.682, 6.594], [1.437, 2.321, 2.987]], "Se": [[12.375, 14.127, 6.217], [8.928, 13.823, 8.008], [9.838, 10.945, 6.02], [1.986, 7.08, 4.013], [7.053, 10.769, 8.918], [0.05, 1.603, 7.451], [3.359, 1.91, 1.685], [0.294, 4.147, 1.992], [9.919, 5.659, 5.151], [5.169, 5.798, 5.09], [5.842, 4.013, 11.634], [14.043, 8.219, 13.711], [11.296, 8.783, 10.949], [5.611, 7.271, 9.596], [6.794, 3.94, 7.429], [6.767, 11.06, 14.612], [2.284, 3.19, 5.058], [12.301, 0.073, 10.147], [9.042, 5.603, 9.675], [0.098, 8.877, 10.037], [12.124, 13.379, 1.547], [6.354, 12.067, 5.258], [9.205, 14.524, 4.198], [14.513, 8.09, 6.067], [2.138, 2.922, 12.252], [10.505, 2.635, 7.182], [13.383, 11.758, 12.365], [10.725, 10.328, 14.445], [0.164, 0.331, 3.218], [5.978, 1.093, 5.765], [9.615, 12.405, 11.379], [9.032, 11.062, 2.807], [7.575, 7.762, 6.581], [13.643, 4.613, 5.488], [0.699, 13.053, 8.62], [8.087, 8.792, 11.73], [12.279, 11.387, 8.743], [6.301, 13.923, 2.094]], "Te": [[7.759, 2.33, 0.015], [5.574, 7.087, 13.859], [1.909, 10.672, 2.297], [9.453, 6.379, 13.869], [8.395, 7.497, 1.383], [3.833, 1.169, 8.888], [2.729, 6.73, 12.151], [12.133, 8.483, 6.943], [14.053, 10.159, 1.805], [12.805, 3.555, 10.409], [2.654, 13.765, 5.289], [3.83, 7.818, 1.029], [4.465, 10.71, 11.391], [0.516, 5.135, 8.638], [13.319, 11.538, 4.115], [3.255, 4.435, 8.606], [2.967, 11.963, 0.121], [10.544, 3.124, 12.031], [0.891, 14.501, 14.387], [12.305, 5.96, 8.789], [10.347, 4.343, 0.693], [10.077, 14.29, 0.291], [13.421, 5.902, 12.451], [13.608, 1.614, 14.245], [11.248, 7.663, 4.331], [5.321, 9.259, 2.903], [11.364, 2.244, 3.145], [7.217, 3.066, 2.608], [12.191, 6.19, 1.749], [5.204, 0.198, 12.726], [8.702, 1.699, 10.574], [5.033, 13.395, 8.893], [3.671, 9.435, 6.84], [0.44, 10.509, 5.797], [2.305, 10.133, 12.946], [1.084, 13.93, 11.719], [3.726, 4.456, 1.341]]}}, "structure_relaxed_by_dft": {"cubic_cell_side_angstrom": 14.855, "positions_angstrom": {"Ge": [[13.056, 0.739, 1.813], [5.155, 13.845, 6.345], [8.635, 9.964, 0.79], [7.195, 0.766, 3.755], [13.712, 14.522, 8.286], [9.94, 10.185, 12.316], [11.946, 12.618, 10.79], [3.191, 5.005, 3.905], [4.059, 7.906, 4.786], [13.13, 4.177, 3.191], [0.471, 6.644, 10.737], [8.825, 3.468, 8.592], [13.399, 9.394, 11.845], [5.939, 8.923, 7.877], [10.95, 12.601, 7.372], [3.516, 4.521, 11.247], [5.19, 2.856, 13.851], [2.973, 0.914, 11.618], [1.865, 0.152, 7.558], [8.601, 13.356, 2.267], [6.158, 9.522, 12.978], [7.959, 11.878, 7.085], [7.271, 6.15, 8.19], [11.611, 4.696, 6.532], [1.444, 2.257, 3.0]], "Se": [[12.433, 14.11, 6.306], [8.995, 13.759, 8.105], [9.889, 10.875, 6.127], [1.966, 7.113, 3.931], [7.042, 10.73, 8.968], [14.849, 1.606, 7.467], [3.431, 1.822, 1.809], [0.303, 4.077, 1.972], [10.004, 5.815, 5.184], [5.067, 5.789, 5.173], [5.767, 4.041, 11.669], [14.006, 8.11, 13.712], [11.275, 8.741, 11.017], [5.622, 7.226, 9.513], [6.897, 3.996, 7.267], [6.752, 11.078, 14.661], [2.204, 3.184, 5.1], [12.383, 0.064, 10.262], [9.054, 5.604, 9.644], [14.838, 8.917, 10.022], [12.106, 13.401, 1.469], [6.412, 12.124, 5.311], [9.286, 14.518, 4.222], [14.675, 8.266, 6.175], [1.998, 2.987, 12.27], [10.587, 2.643, 7.164], [13.398, 11.711, 12.472], [10.701, 10.288, 14.555], [0.146, 0.264, 3.211], [6.131, 1.127, 5.864], [9.668, 12.379, 11.421], [8.924, 11.059, 2.864], [7.554, 7.834, 6.498], [13.723, 4.597, 5.458], [0.796, 13.158, 8.644], [8.09, 8.783, 11.816], [12.442, 11.422, 8.82], [6.293, 14.051, 2.193]], "Te": [[7.706, 2.401, 0.025], [5.512, 7.118, 13.843], [2.108, 10.833, 2.301], [9.497, 6.463, 13.923], [8.257, 7.473, 1.353], [3.872, 1.274, 8.965], [2.679, 6.845, 12.112], [12.296, 8.529, 7.09], [14.355, 10.222, 1.701], [12.818, 3.467, 10.351], [2.755, 13.969, 5.318], [3.808, 7.658, 1.075], [4.477, 10.752, 11.414], [0.502, 5.188, 8.55], [13.322, 11.52, 3.947], [3.252, 4.419, 8.661], [3.056, 12.272, 0.134], [10.504, 3.183, 11.946], [0.812, 14.499, 14.483], [12.34, 5.924, 8.767], [10.547, 4.397, 0.551], [10.021, 14.274, 0.289], [13.437, 5.836, 12.381], [13.552, 1.603, 14.293], [11.497, 7.743, 4.445], [5.394, 9.136, 2.891], [11.416, 2.216, 3.177], [7.33, 3.119, 2.662], [12.291, 6.217, 1.777], [5.104, 0.305, 12.911], [8.713, 1.701, 10.481], [5.032, 13.483, 8.922], [3.655, 9.515, 6.796], [0.403, 10.705, 5.724], [2.426, 10.267, 13.146], [1.067, 13.99, 11.812], [3.831, 4.411, 1.39]]}}, "run_times": ["melt and quench on a learned NEP in LAMMPS, and an anneal on PET-MAD-S 1.6, 6 runs (100 atoms): 657 to 1,114 s each on 4 vCPUs (AMD EPYC, Intel Xeon).", "r²SCAN+rVV10 relaxation in VASP, 6 runs (100 atoms): 599 to 1,266 s each on 16 vCPUs (AMD EPYC).", "r²SCAN response to a field in VASP, 4 runs (100 atoms): 1,834 to 4,206 s each on 16 vCPUs (AMD EPYC).", "r²SCAN+rVV10 force constants in VASP, 4 runs (100 atoms): 787 to 1,098 s each on 16 vCPUs (AMD EPYC, Intel Xeon).", "r²SCAN+rVV10 elastic constants in VASP, 6 runs (100 atoms): 796 to 1,374 s each on 16 vCPUs (AMD EPYC).", "HSE06 levels in VASP, 4 runs (100 atoms): 182 to 254 s each on 16 vCPUs (AMD EPYC, Intel Xeon).", "r²SCAN optical spectrum in VASP, 4 runs (100 atoms): 488 to 933 s each on 16 vCPUs (AMD EPYC)."]}